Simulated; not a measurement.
{"material": "amorphous Ga₂₉Ge₁₂Te₅₉", "family": "selector and phase-change alloys", "design": {"base": "Te", "second": "Ga", "second_percent": 29, "third": "Ge", "third_percent": 12, "fourth": null, "fourth_percent": 0}, "nominal_atomic_percent": {"Ga": 29.0, "Ge": 12.0, "Te": 59.0}, "method": "One cell of this glass, which learned potentials quenched from the melt and DFT then relaxed. One cell's values scatter about the glass's. The melts were cooled under a load, which was chosen to bring six trial glasses near their measured densities. So fast a quench leaves more disorder than a real glass has, and the composition may really crystallise or unmix. VASP then calculated the cells in r²SCAN+rVV10 at one k-point, without spin. A cell counts as relaxed if no force is over 0.15 eV/Å. A learned potential proposes how the ions follow a strain or a field, and directions in which it slides are pinned. That can leave one cell's modulus a fifth too high. The moduli are Voigt's averages, an upper bound. Neighbours are counted within 0.4 Å of the sum of their covalent radii but not across four-membered rings, and their means are over the atoms. The mean bond length averages each kind of bond's median. The formation energy is from the elements' crystals and molecules, whose runs had their own cutoff and k-meshes, with no correction. The electrons' responses are plain r²SCAN's. The spectrum is of independent electrons on a finer mesh, with the empty bands raised by HSE06's shift. Tauc's line is fitted where α is 100,000 to 400,000 per cm. The index is at 1550 nm, from that spectrum alone. The index leaves out the defects' absorption, below the Tauc gap or under 0.25 eV in r²SCAN. A nearly gapless cell's index can be a fifth from the others'.", "check_against_measurements": {"summary": "Against measurements on chalcogenide films and glasses, this method's mean error, and its root-mean-square error in a change, were: density 3% low and 4% (32 cases, and 1 with no value); Young's modulus 14% low and 20% (32 cases); index 7% high and 11% (18 cases); dielectric constant κ 4% high and 24% (8 cases, and 2 with no value); Tauc gap 22% low and 29% (27 cases). Over amorphous materials of all sorts, they were 1% high and 2% for 50 bond lengths, and 1% high and 13% for 53 coordination numbers. Between like materials the Tauc gap did no better than predicting no change. There were too few cases to judge dielectric constant κ. No formation energy or thermal conductivity was compared.", "properties": {"density": {"bar": "met", "least_change_taken_as_resolved": "10%"}, "Young's modulus": {"bar": "missed, with an error in a change of 20%, against a bar of 13% and 44% for predicting no change", "least_change_taken_as_resolved": "22%"}, "refractive index": {"bar": "missed, with an error in a change of 11%, against a bar of 3.5% and 22% for predicting no change", "least_change_taken_as_resolved": "13%"}, "mean bond length": {"bar": "missed, with an error in a change of 2.7% among films, against a bar of 2% and 22% for predicting no change", "least_change_taken_as_resolved": "4%"}, "mean coordination number": {"bar": "missed, with an error in a change of 13% (15% among films), against a bar of 10% and 69% for predicting no change", "least_change_taken_as_resolved": "17%"}}, "failed": {"Tauc gap, between like materials": "an error in a change of 29%, against a bar of 9% and 24% for predicting no change"}}, "atoms_in_the_cell": {"Ga": 28, "Ge": 12, "Te": 58}, "density_g_per_cm3": 5.336, "youngs_modulus_gpa": 27.112, "mean_coordination": 3.082, "mean_bond_length_angstrom": 2.696, "formation_energy_ev_per_atom": -0.183, "static_dielectric_constant": 19.461, "refractive_index": 3.679, "tauc_gap_ev": 0.939, "bulk_modulus_gpa": 19.782, "shear_modulus_gpa": 10.661, "electronic_dielectric_constant": 11.304, "hse06_gap_between_levels_at_gamma_ev": 0.966, "failures": [], "structure_from_the_learned_potential": {"cubic_cell_side_angstrom": 14.745, "positions_angstrom": {"Ga": [[14.461, 5.49, 5.285], [8.834, 12.748, 9.068], [14.435, 8.444, 13.064], [12.651, 4.552, 13.628], [11.91, 3.094, 10.395], [7.678, 3.475, 2.639], [10.111, 13.255, 14.717], [5.531, 5.739, 14.118], [4.362, 1.987, 2.968], [6.446, 9.19, 6.433], [12.264, 6.886, 11.215], [11.496, 14.225, 10.91], [10.514, 0.926, 3.886], [8.575, 11.375, 11.933], [3.488, 13.612, 0.532], [3.064, 7.024, 11.265], [10.054, 0.491, 7.146], [11.594, 4.383, 3.839], [2.201, 11.457, 12.197], [11.235, 12.324, 5.769], [5.173, 2.54, 10.065], [2.893, 4.67, 7.244], [2.614, 14.056, 4.365], [0.453, 8.043, 8.448], [0.096, 11.018, 5.973], [5.006, 10.89, 3.734], [6.887, 8.457, 2.359], [0.258, 1.067, 1.23]], "Ge": [[4.28, 1.708, 13.37], [4.24, 1.505, 7.081], [2.773, 11.823, 8.484], [8.355, 4.528, 12.238], [1.854, 0.744, 9.619], [12.697, 8.427, 4.704], [1.449, 4.16, 13.455], [6.179, 8.719, 10.648], [13.229, 12.405, 14.743], [8.725, 1.915, 0.997], [10.282, 9.121, 4.5], [6.234, 10.232, 14.162]], "Te": [[10.742, 11.391, 3.426], [1.78, 6.93, 13.586], [10.83, 11.683, 10.455], [2.014, 9.566, 7.074], [6.739, 11.549, 10.005], [5.453, 3.807, 7.64], [1.613, 0.184, 13.978], [2.243, 5.872, 5.052], [6.799, 2.179, 12.065], [8.614, 9.09, 13.181], [13.281, 0.975, 9.688], [13.159, 7.125, 6.988], [13.168, 6.403, 3.031], [9.292, 0.6, 9.699], [5.754, 7.511, 8.29], [7.038, 11.066, 1.984], [2.787, 2.897, 11.066], [9.04, 14.22, 2.303], [0.763, 12.432, 10.284], [5.386, 11.58, 6.22], [8.731, 2.176, 5.487], [4.382, 12.568, 13.08], [12.261, 0.021, 5.667], [2.787, 12.063, 2.632], [3.441, 9.547, 10.71], [8.756, 12.979, 6.482], [0.59, 10.69, 14.241], [9.355, 7.51, 2.581], [4.964, 8.008, 0.571], [5.159, 8.216, 4.305], [1.227, 13.377, 6.483], [1.748, 1.655, 3.389], [13.741, 8.99, 10.543], [10.612, 3.003, 12.792], [5.475, 0.493, 1.126], [13.674, 13.75, 2.23], [9.053, 8.844, 6.739], [12.678, 10.983, 7.415], [5.078, 0.246, 4.954], [13.155, 3.3, 5.619], [12.159, 7.224, 13.906], [5.427, 5.911, 11.495], [1.685, 5.868, 9.288], [12.185, 14.586, 13.506], [7.994, 13.484, 13.311], [9.91, 6.563, 10.198], [4.685, 14.738, 9.124], [3.74, 3.908, 0.172], [14.5, 9.942, 3.637], [11.151, 10.822, 14.583], [11.248, 2.534, 1.974], [13.83, 4.733, 11.26], [5.386, 4.265, 3.586], [7.976, 5.205, 0.131], [14.35, 3.739, 0.788], [10.6, 4.441, 8.578], [9.096, 5.007, 4.484], [1.719, 2.237, 7.155]]}}, "structure_relaxed_by_dft": {"cubic_cell_side_angstrom": 14.708, "positions_angstrom": {"Ga": [[14.456, 5.516, 5.221], [8.812, 12.658, 8.954], [14.384, 8.346, 13.065], [12.619, 4.529, 13.583], [11.822, 3.067, 10.348], [7.664, 3.538, 2.592], [10.033, 13.173, 14.689], [5.493, 5.776, 14.117], [4.348, 2.037, 2.921], [6.386, 9.198, 6.45], [12.236, 6.863, 11.136], [11.482, 14.147, 10.894], [10.497, 0.99, 3.854], [8.594, 11.33, 11.801], [3.402, 13.64, 0.576], [3.001, 6.975, 11.279], [10.047, 0.519, 7.102], [11.56, 4.477, 3.788], [2.13, 11.285, 12.246], [11.246, 12.283, 5.666], [5.178, 2.465, 10.065], [2.954, 4.689, 7.18], [2.602, 14.047, 4.377], [0.463, 7.988, 8.492], [0.17, 10.987, 5.992], [4.954, 10.931, 3.798], [6.82, 8.546, 2.288], [0.254, 1.135, 1.225]], "Ge": [[4.298, 1.66, 13.317], [4.227, 1.452, 7.066], [2.827, 11.762, 8.486], [8.336, 4.576, 12.174], [1.842, 0.636, 9.617], [12.653, 8.47, 4.856], [1.412, 4.02, 13.425], [6.247, 8.541, 10.695], [13.133, 12.311, 0.11], [8.657, 1.889, 1.006], [10.238, 9.12, 4.502], [6.366, 10.542, 14.089]], "Te": [[10.76, 11.318, 3.314], [1.725, 6.795, 13.585], [10.838, 11.623, 10.35], [2.043, 9.483, 7.114], [6.73, 11.443, 9.917], [5.479, 3.729, 7.62], [1.569, 0.246, 13.907], [2.27, 5.9, 4.997], [6.819, 2.187, 12.062], [8.734, 9.055, 13.055], [13.254, 0.936, 9.67], [13.146, 7.02, 7.053], [13.129, 6.508, 3.038], [9.254, 0.543, 9.668], [5.78, 7.462, 8.304], [6.997, 11.181, 2.066], [2.78, 2.834, 11.032], [9.024, 14.164, 2.324], [0.796, 12.387, 10.307], [5.3, 11.587, 6.312], [8.742, 2.234, 5.485], [4.279, 12.456, 13.143], [12.256, 0.014, 5.616], [2.712, 12.044, 2.666], [3.504, 9.481, 10.787], [8.77, 12.973, 6.374], [0.586, 10.537, 14.291], [9.305, 7.535, 2.556], [4.967, 8.155, 0.429], [5.128, 8.265, 4.277], [1.271, 13.359, 6.54], [1.754, 1.681, 3.387], [13.748, 8.991, 10.552], [10.564, 3.006, 12.755], [5.473, 0.455, 1.161], [13.646, 13.828, 2.271], [9.006, 8.941, 6.743], [12.65, 10.881, 7.331], [5.081, 0.259, 4.888], [13.195, 3.296, 5.432], [12.07, 7.172, 13.843], [5.348, 5.828, 11.47], [1.705, 5.806, 9.27], [12.12, 14.502, 13.508], [7.912, 13.369, 13.261], [9.892, 6.578, 10.095], [4.71, 14.627, 9.125], [3.726, 3.879, 0.177], [14.522, 9.884, 3.677], [11.001, 10.686, 14.436], [11.193, 2.601, 1.928], [13.766, 4.688, 11.194], [5.382, 4.308, 3.553], [7.954, 5.215, 0.133], [14.298, 3.767, 0.808], [10.439, 4.36, 8.536], [9.058, 5.135, 4.417], [1.739, 2.289, 7.178]]}}, "run_times": ["melt and quench on a learned NEP in LAMMPS, and an anneal on PET-MAD-S 1.6, 6 runs (98 to 102 atoms): 916 to 1,143 s each on 4 vCPUs (AMD EPYC).", "r²SCAN+rVV10 relaxation in VASP, 6 runs (98 to 102 atoms): 462 to 1,713 s each on 16 vCPUs (AMD EPYC, Intel Xeon).", "r²SCAN response to a field in VASP, 4 runs (98 to 102 atoms): 1,345 to 3,645 s each on 16 vCPUs (AMD EPYC, Intel Xeon).", "r²SCAN+rVV10 force constants in VASP, 4 runs (98 to 102 atoms): 588 to 974 s each on 16 vCPUs (AMD EPYC, Intel Xeon).", "r²SCAN+rVV10 elastic constants in VASP, 6 runs (98 to 102 atoms): 957 to 1,953 s each on 16 vCPUs (AMD EPYC, Intel Xeon).", "HSE06 levels in VASP, 4 runs (98 to 102 atoms): 214 to 521 s each on 16 vCPUs (AMD EPYC).", "r²SCAN optical spectrum in VASP, 4 runs (98 to 102 atoms): 650 to 1,079 s each on 16 vCPUs (AMD EPYC)."]}